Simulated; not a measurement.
{"formula": "La6CoRhIr2", "space_group": "R3", "property": "optical response and colour of a metal", "method": {"name": "r²SCAN", "program": "dft", "known_error": "In our tests on 21 metals, its reflectance near 633 nm missed the measured one by 4 percentage points in the median, but by 19 to 28 in copper, TiN and AuAl₂, and in an earlier test by 38 in VN."}, "notes": ["The spectrum is that of independent particles, without local fields or spin–orbit coupling. The free electrons' damping isn't calculated, but taken as 0.1 eV. The transitions between bands are smeared by 0.1 eV, and their lifetimes, which would smooth peaks and dips, are left out.", "A reflectance is a flat surface's at normal incidence, and the colour is that of its mirror reflection in daylight. They and ε are means over polarisations. The film is free-standing and has that mean ε, and the sunlight is AM1.5G. The sphere is far smaller than the wavelength, and a value for a range is a mean over photon energy. The dip is the lowest clear local minimum from 390 to 750 nm, and its place is only rough.", "r²SCAN misplaces the f levels of La, so the transitions from or to them are unreliable.", "The lowest plasmon is taken as the first energy at which ε₁ rises through zero with an ε₂ under 2, or under 5 if that zero is sharp. The strongest peak of energy loss can lie far higher. Over 8 eV ε₁ often grazes zero, so the plasmon can be many eV wide, and another zero could have counted. Its energy hasn't been tested against measurement.", "The remaining notes are on the crystal's structure and ground state.", "r²SCAN puts the magnetic metals Cr, Fe and Co too low in energy beside many of their compounds, so one that has been made can seem unstable, most of all where that element is among its competing phases."], "structure": {"cell": {"a": 7.172, "c": 19.555}, "sites": [["La", "9b", 0.0001, 0.671, 0], ["La", "9b", 0.0006, 0.3251, 0.8351], ["Co", "3a", 0, 0, 0.9251], ["Rh", "3a", 0, 0, 0.4203], ["Ir", "3a", 0, 0, 0.084], ["Ir", "3a", 0, 0, 0.5806]], "relaxed_in": "r²SCAN", "starting_structure": "a calculated one from the Alexandria database"}, "values": {"unscreened_plasma_energy_of_free_electrons_eV": 2.41, "least_unscreened_plasma_energy_over_polarisations_eV": 2.28, "polarisation_of_plasmon_and_onset": "along c", "lowest_plasmon_eV": 9.81, "interband_onset_eV": null, "reflectance_percent": {"450 nm": 49, "550 nm": 48, "633 nm": 49, "650 nm": 50}, "permittivity_at_633_nm": {"ε1": 2.2, "ε2": 18}, "dip_in_reflectance": {"wavelength_nm": 430, "reflectance_percent": 47}, "interband_ε2": {"0.5 eV": 48, "0.75 eV": 34, "1 eV": 32, "1.25 eV": 27, "1.5 eV": 24, "2 eV": 17, "3 eV": 15, "5 eV": 7.3}, "colour_CIELAB": {"L*": 75, "a*": -1, "b*": -1, "C*": 1}, "sunlight_absorbed_by_an_opaque_piece_percent": 46, "daylight_through_a_10_nm_film_percent": 25, "width_of_hyperbolic_range_eV": 0.0, "absorption_of_a_small_sphere_in_water_um2_per_um3": {"400 to 700 nm": 14, "700 to 1350 nm": 5.4}, "mean_interband_ε2_from_800_to_2500_nm": 32}, "ground_state": {"method": "r²SCAN", "program": "dft", "energy_above_hull_meV_per_atom": 87, "magnetic_order": "none"}, "notes_on_the_results": {"notes": ["The free electrons' plasma energy is 2.41 eV (2.3 across c and 2.6 along c). The plasmon is given for light polarised along c, where the crystal conducts best. That polarisation's ε₁ first rises through zero at 0.63 eV, but with an ε₂ of 31 that is too damped to count as a plasmon. The lowest zero that is sharp, or has little loss, is the plasmon at 9.81 eV.", "For light polarised along c, the ε₂ of the transitions between bands is already over 1 at 0.3 eV, the lowest energy that is looked at, so no onset is given. A clear window, in which it stays under 1 just above the plasmon, is looked for only where the plasmon lies under 5 eV.", "At 633 nm, by axis, ε is 3.6 + 15i across c and −0.72 + 23i along c. Depending on the polarisation, it reflects 46% across c and 57% along c, a contrast of 11 points.", "The absorption of a small sphere of it in water has no strong, clear peak between 0.5 and 5 eV, but rises to 74 μm² per μm³ by 5 eV. The sphere's plasmon needs ε₁ near −3.5 and a small ε₂.", "From 2.29 eV to 3.33 eV, ε₁ is negative for one polarisation and positive for another, and that is the widest of several such stretches. But to count as hyperbolic it has to be larger in size than ε₂ in both, and no such range is 0.05 eV wide. Within that stretch it comes nearest at 3.01 eV, where ε is 2.8 + 15i across c and −2.8 + 15i along c."]}, "run_times": {"this_property": ["r²SCAN single point with independent-particle optics (10 atoms, 6×6×6 k-mesh, 239 bands, k·p interpolation between the k-points): 4.7 min on 4 vCPUs (AMD EPYC)."]}}